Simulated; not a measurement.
{"step": "Al(C2H5)F* → Al(C2H5)* + F*", "face": "RhAl(110)", "about": "Part of a network of reactions for the thermal atomic layer deposition of RhAl on itself. The slab was cut from the crystal at rev-vdW-DF2's lattice (a = 2.990 Å), and is 6.4 Å thick, with its lowest 50% of atoms held and Al and Rh outermost. In rev-vdW-DF2 it had the lowest surface energy of 8 endings of 5 low-index faces that aren't polar, each in its smallest cell, at chemical potentials midway between those of the film's equilibria with its two neighbouring solids. In rev-vdW-DF2's tests of this slab with Cl, CO and an adatom, a finer k-mesh than the energies' moved an energy of adsorption by up to 0.04 eV (2.3%), a wider cell (where the site was the same) by 0.009 eV (0.5%), and more held layers by 0.06 eV (3.7%), where the percentages are of those energies' mean size.", "method": "Plane-wave PAW DFT in our DFT code. rev-vdW-DF2 made the structures and vibrations, from starts that learned potentials proposed, and r²SCAN+rVV10, optB88-vdW and RPBE are single points on those structures. optB88-vdW is close kin to rev-vdW-DF2, so their agreement shows little, and RPBE has no dispersion, so it binds large fragments too weakly. A star marks what is adsorbed. Each fragment is alone in its cell on a clean face, where a film that grows is crowded and rough. Energies are electronic, with no zero-point energy unless they say so. The slab is Al32Rh32, with its lowest 32 atoms held, in a cell of 1.01 nm² by 25 Å, with a dipole correction. Its k-mesh is 2×2 shifted for structures and 3×3 for energies, which are extrapolated from a Gaussian smearing of 0.2 eV. Each energy had a search for lower electronic states. rev-vdW-DF2's also tested for a magnet, and the other methods have spin only where it found one. Wavenumbers are with the slab held still, so by the reduced mass the stretch of a bond to one of its atoms is too low, by up to about half where that atom is much the lighter. Reactants and products are each at their lowest found, and apart, from runs that aren't among those timed here. Atoms count as bonded within 1.22 times the sum of their covalent radii plus 0.1 Å, and hollows of different stacking aren't told apart.", "search": "The learned potential PET-MAD began 18 scans and 40 guesses with the bonds half made, and refined the lowest, which it also tried at 24 other places. Another learned potential climbed from 32 copies of the lowest tops. DFT tried 4 of the lowest paths, and a lower one may exist. Moves between sites and conformers are taken to be faster than the step. One calculator jumped between all these structures, which is the likely cause of any warning on its trajectory's energy.", "known_errors": ["Against 15 barriers of small molecules on Ru, Rh, Ir and NiAl, derived from measurements (three are those of functionals that match molecular beams, one of them RPBE), the mean absolute error was 0.41 eV (46% of the mean size) in rev-vdW-DF2, 0.50 (55%) in r²SCAN+rVV10, 0.35 (39%) in optB88-vdW and 0.16 (18%) in RPBE. On average rev-vdW-DF2 put the 7 from the gas 0.56 eV (77%) too low, the 5 splittings on the surface 0.29 eV (31%) too low and the 3 recombinations 0.28 eV (22%) too high. In rev-vdW-DF2, 29 differences between them of over 0.2 eV (0.87 on average) were 58% off, and 86% had the right sign. So rev-vdW-DF2 missed our pass mark (0.2 eV and 25%, with differences under 50% off and 85% right in sign). RPBE met it. Trends between faces are barely tested. No measured case had a halogen, a precursor or a large ligand, or was on Mo or a silicide.", "In all 26 whole reactions that were checked against tabulated enthalpies (of metal halides, carbonyls and RuO₄), all four methods put the way from the gaseous precursor to the film too far uphill, by a mean 1.6 to 1.9 eV a molecule (47% to 57% of the mean size). Their spread doesn't show this error, and how it's shared among the steps is unknown.", "A random 162 steps were searched again on PET-MAD alone, about three times as hard and from another seed. In rev-vdW-DF2 its top was over 0.1 eV lower (about 14% of a typical barrier) in 24, and that much higher in 11. Only 10 of the lower ones were converged saddles that lead to the products, and those were at most 0.5 eV lower.", "As a test of the program alone, VASP made r²SCAN+rVV10 single points on the same structures for 1099 steps of smaller fragments without spin. Its barriers differed from our DFT code's by a mean 0.004 eV (0.6% of their mean size), and by at most 0.03."], "outcome": "The top is a saddle that was converged on DFT's forces, with a negative curvature along its mode. DFT relaxations from its two sides gave the structures before and after it. Those could stop at 0.05 eV/Å, so either may be a shelf and no true minimum.", "top_above_the_reactants_eV": {"rev-vdW-DF2": 0.78, "r²SCAN+rVV10": 0.9, "optB88-vdW": 0.76, "RPBE": 0.67, "range": "0.23 eV, 30% of their mean size (0.14 eV without RPBE)"}, "reaction_energy_eV": {"rev-vdW-DF2": 0.72, "r²SCAN+rVV10": 0.74, "optB88-vdW": 0.72, "RPBE": 0.57, "range": "0.17 eV, 25% of their mean size (0.02 eV without RPBE)", "signs": "agree"}, "rates": {"about": "By transition-state theory, at kT/h over the highest in free energy of the top and the two sides, with no tunnelling, diffusion or count of equivalent paths. Where two fragments meet, a constant is per site, and is to be multiplied by both coverages. The adsorbate's atoms vibrate harmonically on a rigid slab, with imaginary modes and those under 50 cm⁻¹ raised to that, which understates the entropy of what is loosely bound.", "°C": [200, 300, 400], "forward": {"rev-vdW-DF2_zero_point_change_to_the_top_eV": -0.02, "rev-vdW-DF2_prefactor_over_the_top_at_300_°C_per_s": "1.1e+13", "log10_rate_constant_per_s": {"rev-vdW-DF2": [4.9, 6.3, 7.3], "r²SCAN+rVV10": [3.6, 5.3, 6.4], "optB88-vdW": [5.1, 6.5, 7.5], "RPBE": [6.1, 7.3, 8.2], "range": [2.5, 2.0, 1.8], "range_without_RPBE": [1.5, 1.2, 1.1]}}, "backward": {"rev-vdW-DF2_zero_point_change_to_the_top_eV": -0.01, "rev-vdW-DF2_prefactor_over_the_top_at_300_°C_per_s": "1.4e+12", "log10_rate_constant_per_s": {"rev-vdW-DF2": [11.5, 11.7, 11.7], "r²SCAN+rVV10": [10.5, 10.8, 11.0], "optB88-vdW": [11.8, 11.9, 11.9], "RPBE": [11.2, 11.4, 11.5], "range": [1.3, 1.1, 0.9], "range_without_RPBE": [1.3, 1.1, 0.9]}}}, "in_rev-vdW-DF2": {"apart": {"Al(C2H5)F*": "Al to 2 Al and 2 Rh; F to 1 Al", "Al(C2H5)*": "Al to 2 Al and 2 Rh", "F*": "F to 1 Al"}, "along_the_path": {"before": {"eV_against_the_top_on_the_structures_mesh": -0.79, "parting_Al1–F9_Å": 1.83, "bonded": "Al to 2 Al and 2 Rh; F to 1 Al"}, "top": {"eV_against_the_top_on_the_structures_mesh": 0.0, "parting_Al1–F9_Å": 2.62, "bonded": "Al to 2 Al and 2 Rh; F to 1 Al"}, "after": {"eV_against_the_top_on_the_structures_mesh": -0.09, "parting_Al1–F9_Å": 3.75, "bonded": "Al to 2 Al and 2 Rh; F to 1 Al"}}, "at_the_top": {"bonds_to_the_slab_Å": {"Al1–Rh(s)": [2.37, 2.74], "Al1–Al(s)": [2.85, 3.12], "F9–Al(s)": [1.75]}, "own_bonds_Å": {"Al1–C2": 1.96, "C2–H3": 1.1, "C2–H4": 1.1, "C2–C5": 1.54, "C5–H6": 1.1, "C5–H7": 1.1, "C5–H8": 1.1}, "bader_charge_e": 0.18, "bader_charges_e": {"Al1": 1.75, "C2": -0.68, "H3": 0.01, "H4": 0.01, "C5": 0.03, "H6": -0.01, "H7": -0.0, "H8": -0.02, "F9": -0.91}, "work_function_eV": {"clean": 5.05, "with_it": 4.93}, "d_band_centre_of_the_bonded_atoms_when_clean_eV": -1.61, "largest_move_of_a_slab_atom_Å": 0.49, "wavenumbers_cm-1": "120i 19 50 74 90 106 135 194 217 286 474 579 627 893 928 978 1161 1204 1370 1387 1444 1454 2923 2927 2960 2984 2989", "structure_Å": "Al1 0.00 0.00 1.90; C2 0.30 0.16 3.83; H3 0.03 -0.80 4.29; H4 -0.42 0.89 4.21; C5 1.74 0.57 4.17; H6 2.02 1.53 3.71; H7 1.88 0.67 5.26; H8 2.48 -0.18 3.82; F9 -2.53 -0.63 2.16; Al(s) -1.33 1.50 -0.12; Al(s) 2.22 -1.03 -0.03; Rh(s) -0.38 -1.00 -0.21; Rh(s) 1.26 1.39 -0.09; Al(s) -2.94 -0.95 0.48"}}, "run_times": ["a search for a fragment's poses with the learned potential PET-MAD (73 atoms): 367 s on 16 vCPUs (AMD EPYC).", "a search for a step's saddles with the learned potential PET-MAD (73 atoms): 2,309 s on 16 vCPUs (Intel Xeon).", "rev-vdW-DF2 search for a saddle and its ends in our DFT code, with the learned potential PET-MAD choosing the steps, 2 runs (73 atoms): 326 to 593 s each on 16 vCPUs (AMD EPYC).", "rev-vdW-DF2 relaxation of a slab in our DFT code (64 atoms): 21 s on 16 vCPUs (AMD EPYC).", "rev-vdW-DF2 single point on a slab in our DFT code, with a search for lower electronic states, 3 runs (64 to 73 atoms): 12 to 530 s each on 16 vCPUs (AMD EPYC, Intel Xeon).", "r²SCAN+rVV10 single point on a slab in our DFT code, with a search for lower electronic states, 2 runs (64 to 73 atoms): 72 to 122 s each on 16 vCPUs (AMD EPYC).", "optB88-vdW single point on a slab in our DFT code, with a search for lower electronic states, 2 runs (64 to 73 atoms): 21 to 50 s each on 16 vCPUs (AMD EPYC, Intel Xeon).", "RPBE single point on a slab in our DFT code, with a search for lower electronic states, 2 runs (64 to 73 atoms): 18 to 34 s each on 16 vCPUs (AMD EPYC).", "searches for saddles and their ends with a learned potential, and not DFT (73 atoms): 11 s on one shared H100.", "rev-vdW-DF2 force constants of an adsorbate by finite differences in our DFT code, 2 runs (73 atoms): 629 to 640 s each on 16 vCPUs (Intel Xeon)."]}